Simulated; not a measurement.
{"formula": "MgHg2Cd2Te5", "space_group": "I-4m2", "property": "effective masses", "method": {"name": "r²SCAN+rVV10 without spin–orbit coupling or phonons, as the bare bands' conductivity masses, averaged over each edge's carriers at 300 K", "program": "The DFT code and BoltzTraP2 26.3.1", "known_error": "In our tests against HSE06 with spin–orbit coupling, r²SCAN's mean masses were 8% off for the electrons of 12 semiconductors and 13% off for the holes of nine, which were mostly too light."}, "notes": ["A carrier's mass is the harmonic mean over directions.", "The distance to the next band is the least at one k-point, among the states within 0.1 eV of the edge.", "Spin–orbit coupling on its heavy atoms can change the masses markedly.", "Spin–orbit coupling splits a degenerate valence top, and can make the holes' density-of-states mass lighter.", "The remaining notes are on the crystal's structure and ground state.", "The ground state's two gaps alone don't show whether spin–orbit coupling has inverted the bands.", "Without spin–orbit coupling, a narrow gap in r²SCAN+rVV10 of a compound of Sb, Te, Hg or Tl can be too wide as well as too narrow.", "With spin–orbit coupling a gap in r²SCAN+rVV10 is usually too narrow, unless the bands are inverted, so it needn't be nearer the real one than the gap without."], "structure": {"cell": {"a": 4.606, "c": 32.43}, "sites": [["Mg", "2a", 0, 0, 0], ["Hg", "4e", 0, 0, 0.1997], ["Cd", "4e", 0, 0, 0.401], ["Te", "2c", 0, 0.5, 0.25], ["Te", "4f", 0, 0.5, 0.0484], ["Te", "4f", 0, 0.5, 0.6491]], "relaxed_in": "r²SCAN+rVV10", "starting_structure": "a calculated one, made by putting other elements into a structure from the Materials Project or the Crystallography Open Database and relaxing it with the learned potential PET-OMat"}, "values": {"electron_mass_mₑ": 0.084, "electron_masses_by_direction_mₑ": {"in the ab plane": 0.08, "along c": 0.092}, "electron_density_of_states_mass_mₑ": 0.077, "effective_density_of_conduction_states_at_300_K_per_cm3": 5.3e+17, "conduction_bottom_at": "Γ", "distance_to_the_next_conduction_band_eV": 1.53, "hole_mass_mₑ": 0.65, "hole_masses_by_direction_mₑ": {"in the ab plane": 0.52, "along c": 1.3}, "hole_density_of_states_mass_mₑ": 1.4, "effective_density_of_valence_states_at_300_K_per_cm3": 4e+19, "valence_top_at": "Γ", "distance_to_the_next_valence_band_eV": 0.0}, "ground_state": {"method": "r²SCAN+rVV10", "program": "dft", "energy_above_hull_meV_per_atom": 4, "magnetic_order": "none"}, "notes_on_the_results": {"notes": ["Two bands meet at the valence top."]}, "run_times": {"this_property": ["r²SCAN+rVV10 single point with band energies (10 atoms, 81 k-points, bands at 30 k-points): 75 s on 4 vCPUs (Intel Xeon).", "r²SCAN+rVV10 single point with band energies, 5 runs (10 atoms, 81 k-points): from 17 s (bands at 59 k-points) to 88 s (bands at 320 k-points) on 16 vCPUs, summing to 4.0 min.", "BoltzTraP2, band interpolation and Boltzmann transport (10 atoms, 4 bands, 305 irreducible k-points): 13 s on 4 vCPUs (Intel Xeon).", "Together these used 70 vCPU-minutes."]}}